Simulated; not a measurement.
{"formula": "LiH2PO2", "space_group": "C2/m", "property": "infrared spectrum", "method": {"name": "r²SCAN+rVV10, from the harmonic vibrations at Γ and the Born charges, with the response to a field in r²SCAN", "program": "our DFT code", "known_error": "In our tests of r²SCAN on 200 measured infrared and Raman lines of 41 crystals, half of the frequencies were within 1.6% and nine in ten within 7%, soft ones worst, but no intensity was compared with a measurement."}, "notes": ["By symmetry, the optical modes are 10Ag + 8Bg, seen in Raman spectra alone; and 6Au + 9Bu, seen in infrared spectra alone.", "Only a few kinds of bond are examined in naming a mode's motion, so it may also stretch others.", "The lines are at their harmonic, transverse frequencies, and a negative one is imaginary. Stability away from Γ wasn't calculated. Intensities are areas, averaged over directions and for a mole of the formula as it's written. A relative one has the largest as 100, and is null where symmetry forbids the line. Brackets give the direction of the field that is absorbed. Only the main shares of the kinetic energy are given.", "The remaining notes are on the crystal's structure and ground state.", "The gap in r²SCAN+rVV10 is typically 20 to 30% too narrow, by our tests."], "caution": "Some of these results are doubtful; see the notes after them.", "structure": {"cell": {"a": 9.424, "b": 5.246, "c": 6.294, "beta": 110.16}, "sites": [["Li", "4g", 0, 0.2502, 0], ["H", "8j", 0.1462, 0.2115, 0.5696], ["P", "4i", 0.1872, 0, 0.7172], ["O", "4i", 0.0892, 0, 0.8628], ["O", "4i", 0.3567, 0, 0.8311]], "relaxed_in": "r²SCAN+rVV10", "starting_structure": "a measured one from the Crystallography Open Database"}, "values": {"infrared_active_lines": 15, "strongest_line_cm-1": null, "as_calculated_for_the_unstable_structure": {"strongest_line_cm-1": 1184, "its_intensity_km_per_mol": 648, "total_intensity_km_per_mol": 2152, "highest_polar_longitudinal_frequency_cm-1": 2403, "lines": [{"frequency_cm-1": -72, "symmetry": "Bg", "relative_intensity": null, "raman_active": true, "kinetic_energy": "P 70%, H 29%"}, {"frequency_cm-1": 50, "symmetry": "Ag", "relative_intensity": null, "raman_active": true, "kinetic_energy": "O 93%", "motion": "turns H₂PO₂ groups"}, {"frequency_cm-1": 64, "symmetry": "Au (∥ b)", "relative_intensity": 2, "raman_active": false, "kinetic_energy": "H 36%, P 30%, O 29%", "motion": "turns H₂PO₂ groups"}, {"frequency_cm-1": 144, "symmetry": "Bu (⊥ b)", "relative_intensity": 2, "raman_active": false, "kinetic_energy": "O 90%", "motion": "turns H₂PO₂ groups"}, {"frequency_cm-1": 166, "symmetry": "Ag", "relative_intensity": null, "raman_active": true, "kinetic_energy": "O 50%, P 47%", "motion": "shifts H₂PO₂ groups"}, {"frequency_cm-1": 186, "symmetry": "Bg", "relative_intensity": null, "raman_active": true, "kinetic_energy": "O 78%, Li 18%", "motion": "turns H₂PO₂ groups"}, {"frequency_cm-1": 194, "symmetry": "Bg", "relative_intensity": null, "raman_active": true, "kinetic_energy": "O 74%"}, {"frequency_cm-1": 223, "symmetry": "Ag", "relative_intensity": null, "raman_active": true, "kinetic_energy": "P 49%, O 43%", "motion": "shifts H₂PO₂ groups"}, {"frequency_cm-1": 290, "symmetry": "Au (∥ b)", "relative_intensity": 0, "raman_active": false, "kinetic_energy": "O 96%", "motion": "turns H₂PO₂ groups"}, {"frequency_cm-1": 377, "symmetry": "Bg", "relative_intensity": null, "raman_active": true, "kinetic_energy": "Li 82%, O 18%"}, {"frequency_cm-1": 420, "symmetry": "Bu (⊥ b)", "relative_intensity": 30, "raman_active": false, "kinetic_energy": "O 63%, Li 27%", "motion": "bends H₂PO₂ groups"}, {"frequency_cm-1": 425, "symmetry": "Bg", "relative_intensity": null, "raman_active": true, "kinetic_energy": "Li 89%"}, {"frequency_cm-1": 452, "symmetry": "Bu (⊥ b)", "relative_intensity": 4, "raman_active": false, "kinetic_energy": "Li 64%, P 22%"}, {"frequency_cm-1": 459, "symmetry": "Ag", "relative_intensity": null, "raman_active": true, "kinetic_energy": "O 70%, P 27%", "motion": "bends H₂PO₂ groups"}, {"frequency_cm-1": 473, "symmetry": "Au (∥ b)", "relative_intensity": 27, "raman_active": false, "kinetic_energy": "Li 84%"}, {"frequency_cm-1": 473, "symmetry": "Bu (⊥ b)", "relative_intensity": 38, "raman_active": false, "kinetic_energy": "Li 89%"}, {"frequency_cm-1": 582, "symmetry": "Ag", "relative_intensity": null, "raman_active": true, "kinetic_energy": "Li 96%"}, {"frequency_cm-1": 808, "symmetry": "Au (∥ b)", "relative_intensity": 27, "raman_active": false, "kinetic_energy": "H 62%, P 22%, O 16%", "motion": "bends H₂PO₂ groups"}, {"frequency_cm-1": 809, "symmetry": "Bg", "relative_intensity": null, "raman_active": true, "kinetic_energy": "H 60%, P 23%, O 17%", "motion": "bends H₂PO₂ groups"}, {"frequency_cm-1": 957, "symmetry": "Au (∥ b)", "relative_intensity": 0, "raman_active": false, "kinetic_energy": "H 96%", "motion": "bends H₂PO₂ groups"}, {"frequency_cm-1": 961, "symmetry": "Bg", "relative_intensity": null, "raman_active": true, "kinetic_energy": "H 96%", "motion": "bends H₂PO₂ groups"}, {"frequency_cm-1": 1062, "symmetry": "Bu (⊥ b)", "relative_intensity": 40, "raman_active": false, "kinetic_energy": "O 80%, P 18%", "motion": "stretches P–O symmetrically"}, {"frequency_cm-1": 1087, "symmetry": "Ag", "relative_intensity": null, "raman_active": true, "kinetic_energy": "O 75%", "motion": "stretches P–O symmetrically"}, {"frequency_cm-1": 1103, "symmetry": "Bu (⊥ b)", "relative_intensity": 8, "raman_active": false, "kinetic_energy": "H 91%", "motion": "bends H₂PO₂ groups"}, {"frequency_cm-1": 1119, "symmetry": "Ag", "relative_intensity": null, "raman_active": true, "kinetic_energy": "H 91%", "motion": "bends H₂PO₂ groups"}, {"frequency_cm-1": 1152, "symmetry": "Bu (⊥ b)", "relative_intensity": 11, "raman_active": false, "kinetic_energy": "H 95%", "motion": "bends H₂PO₂ groups"}, {"frequency_cm-1": 1168, "symmetry": "Ag", "relative_intensity": null, "raman_active": true, "kinetic_energy": "H 85%", "motion": "bends H₂PO₂ groups"}, {"frequency_cm-1": 1184, "symmetry": "Bu (⊥ b)", "relative_intensity": 100, "raman_active": false, "kinetic_energy": "O 57%, P 43%", "motion": "stretches P–O antisymmetrically"}, {"frequency_cm-1": 1191, "symmetry": "Ag", "relative_intensity": null, "raman_active": true, "kinetic_energy": "O 60%, P 39%", "motion": "stretches P–O antisymmetrically"}, {"frequency_cm-1": 2391, "symmetry": "Au (∥ b)", "relative_intensity": 26, "raman_active": false, "kinetic_energy": "H 96%", "motion": "stretches P–H antisymmetrically"}, {"frequency_cm-1": 2394, "symmetry": "Bg", "relative_intensity": null, "raman_active": true, "kinetic_energy": "H 96%", "motion": "stretches P–H antisymmetrically"}, {"frequency_cm-1": 2394, "symmetry": "Bu (⊥ b)", "relative_intensity": 17, "raman_active": false, "kinetic_energy": "H 98%", "motion": "stretches P–H symmetrically"}, {"frequency_cm-1": 2407, "symmetry": "Ag", "relative_intensity": null, "raman_active": true, "kinetic_energy": "H 98%", "motion": "stretches P–H symmetrically"}]}}, "ground_state": {"method": "r²SCAN+rVV10", "program": "our DFT code", "energy_above_hull_meV_per_atom": 55, "magnetic_order": "none"}, "repeats": [{"of": "the infrared spectrum", "report": ["Where the record gives no value, any figure that this repeat has for it isn't a value either.", "The force constants were calculated again, by displacements in VASP with r²SCAN+rVV10, on the first calculation's structure, with no atom relaxed again. The highest mode lies at 2402 cm⁻¹. The lowest lies at 66i."]}], "notes_on_the_results": {"notes": ["No line or strength counts as a value, since the structure is unstable.", "The Born charges, as means over directions and each element's atoms, are 1.08 for Li, −0.23 for H, 2.20 for P and −1.41 for O. A line's dipole needn't follow from the mean Born charges, since their principal values run from 1.60 to 2.82 for P and from −2.21 to −0.99 for O.", "An imaginary frequency means that in r²SCAN+rVV10 the crystal would distort along that vibration. Moving the atoms along the vibration at 72i cm⁻¹ would lower the space group to P-1.", "The polar mode at 64 cm⁻¹ is so soft that a small error in the forces would move it far.", "The remaining notes are on the crystal's structure and ground state.", "Its volume ends 5% smaller than in the measured structure from which it began. The calculation leaves out thermal and zero-point expansion."]}, "run_times": {"this_property": ["Our DFT code, r²SCAN+rVV10 finite-difference Γ-point phonons with their ground state (12 atoms, 72 k-points): 27 s on 16 vCPUs (AMD EPYC).", "Our DFT code, r²SCAN DFPT permittivity and Born charges with their ground state (12 atoms, 72 k-points, further k-points of its own for the field's response): 7 s on 16 vCPUs (AMD EPYC).", "Together these used 9.1 vCPU-minutes."]}}